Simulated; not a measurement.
{"formula": "SrCa2", "space_group": "Cmcm", "property": "Bader charges", "method": {"name": "r²SCAN, with Bader's analysis of the density", "program": "our DFT code", "known_error": "In our tests on over 100 crystals, our DFT code's and VASP's mean charges of an element differed by 0.01 e in the median, and by about 0.3 e at most, in perchlorates, where our DFT code's match a calculation with all the electrons."}, "notes": ["A Bader charge is not an oxidation state: in a salt it's usually smaller, and in an alloy it also counts how the atoms share the space.", "Our own script averages the atoms' charges, and gives any maximum of the density on a bond between two like atoms of a non-metal or metalloid to those atoms."], "caution": "Some of these results are doubtful; see the notes after them.", "values": {"mean_charges_e": null}, "structure": {"cell": {"a": 4.064, "b": 21.08, "c": 6.629}, "sites": [["Sr", "4c", 0, 0.1103, 0.25], ["Ca", "4c", 0, 0.4435, 0.25], ["Ca", "4c", 0, 0.779, 0.25]], "relaxed_in": "r²SCAN", "starting_structure": "a calculated one from the Alexandria database"}, "ground_state": {"method": "r²SCAN", "program": "our DFT code", "energy_above_hull_meV_per_atom": 0, "magnetic_order": "none", "kind_of_order_is_decided_in_this_method": false}, "notes_on_the_results": {"notes": ["A run for this analysis departs from the ground state's: the energy differs by over 25 meV per atom. So one of the two isn't converged, or they are in different states. For that reason its figures, which follow, don't count as the crystal's values.", "Bader charges, in e, as each element's mean: Sr +0.76.", "The density has maxima away from the nuclei, whose 0.31 electrons per formula unit belong to no atom.", "Some are so faint that a small change of the density could remove them. Ca has −0.22 e with them and about −0.38 without, so its charge is not settled.", "The atoms' regions have mean volumes, in Å³, of: Sr 35.1 and Ca 50.3. They leave out 4% of the cell, where the density is under 0.001 electrons per bohr³ or belongs to no atom.", "The remaining notes are on the crystal's structure and ground state.", "No moments are counted, by the atomic spheres and the net moment, but the run that gives the ground state's energy is spin-polarised, which the real crystal may not be. Its spin density's absolute value adds up to 0.57 μB per atom. Other results here may be for a state without spin. A rougher run with a net moment of 1 μB held in the primitive cell lay 18.3 meV per atom lower, so a state with moments probably lies lower."]}, "run_times": {"this_property": ["Our DFT code, r²SCAN single point with Bader charges, 2 runs (6 atoms, 336 k-points, spin-polarised): 73 to 77 s each on 16 vCPUs (Intel Xeon)."]}}